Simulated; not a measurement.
{"formula": "Cd4SeS3", "space_group": "Pmn2_1", "property": "point defect", "of": {"defect": "F on Se's site"}, "method": {"name": "HSE06 supercell at one k-point, with the atoms held where r²SCAN+rVV10 left them after a search in PBEsol, and corrected for its size", "program": "VASP 6.6.1, with our DFT code for the band gap and the permittivities, and pydefect 0.10.1 for the correction"}, "notes": ["Charges from +1 to −1 were calculated, in a supercell of 48 atoms whose images lie 9.9 Å apart. There, at one mean-value k-point, away from Γ, VASP relaxed 13 defect structures with PBEsol, and then, with r²SCAN+rVV10, the best at each charge that the defect held. A relaxation stops, often at its first step in the second functional, once it is predicted to gain under 4 meV more in the first or 8 meV in the second, and that gain is counted. One that runs out of steps may have up to 50 meV left. The size correction (after Kumagai and Oba) uses a static permittivity of 8.8 to 9.4 by axis.", "Only the nearest neighbours are listed, so longer bonds may be left out.", "A shallow level's depth isn't the hybrid's own, since the model takes its mass and permittivity from the study in r²SCAN.", "The remaining notes are on the crystal's structure and ground state.", "The gap in r²SCAN+rVV10 is typically 20 to 30% too narrow, by our tests."], "values": {"host_band_gap_eV": 2.04, "stable_charges": [1, 0], "transition_levels": [{"charges": "+1/0", "above_valence_band_eV": 2.02, "below_conduction_band_eV": 0.03, "kind": "shallow donor"}]}, "structure": {"cell": {"a": 8.371, "b": 7.25, "c": 6.812}, "sites": [["Cd", "2a", 0, 0.163, 0], ["Cd", "2a", 0, 0.8217, 0.4838], ["Cd", "4b", 0.2439, 0.6624, 0.9828], ["Se", "2a", 0, 0.1649, 0.6116], ["S", "2a", 0, 0.8295, 0.1113], ["S", "4b", 0.2491, 0.3342, 0.1104]], "relaxed_in": "r²SCAN+rVV10", "starting_structure": "a calculated one from the Alexandria database"}, "ground_state": {"method": "r²SCAN+rVV10", "program": "our DFT code", "energy_above_hull_meV_per_atom": 2, "magnetic_order": "none"}, "notes_on_the_results": {"notes": ["VASP then ran HSE06 on four of the defect's structures and on the perfect cell, with the atoms held. Those are the states that were stable in r²SCAN or might become so, and the hybrid hasn't tested any other charge. The valence-band top is the perfect cell's highest level, moved by r²SCAN's step from its k-point to the true top, and the gap of 2.0 eV is HSE06's by our DFT code.", "As the Fermi level rises through the gap, the defect's charge goes from +1 to 0. (+1/0) is shallow: no deeper state of its electron was found, and a hydrogen-like model with a calculated band mass of 0.15 free-electron masses binds it by roughly 0.026 eV. No negative state was found to be stable in the gap (though the crossing (+1/−1) lies only 0.11 eV inside the conduction band).", "Counting from the valence-band top, the study from r²SCAN+rVV10's energies, in the same gap, has (+1/−1) at 1.92 eV.", "At a charge of +1, it has 3 Cd at 2.36 to 2.40 Å, where Se had 4 Cd at 2.64 Å (of which 1 Cd is now 3.73 Å away), and lies 0.5 Å off the site."], "on_the_method": {"known_error": "Twenty donors' levels were 0.13 eV from measured ones on average, but the eight deeper than 0.1 eV were 0.3 off and the worst 1.2."}}, "run_times": {"this_property": ["Our DFT code, r²SCAN single point, 2 runs (16 atoms): 15 s (24 k-points) and 40 s (96 k-points) on 4 vCPUs (AMD EPYC).", "Our DFT code, r²SCAN single point with band energies (16 atoms, 24 k-points, bands at 72 k-points): 18 s on 16 vCPUs (AMD EPYC).", "Our DFT code, r²SCAN single point with band energies (16 atoms, 24 k-points, bands at 5 k-points): 21 s on 4 vCPUs (AMD EPYC).", "Our DFT code, HSE06 single point (16 atoms, 36 k-points): 2.8 min on 16 vCPUs (AMD EPYC).", "Our DFT code, r²SCAN single point with band energies (16 atoms, 54 k-points, bands at 4 k-points): 33 s on 4 vCPUs (Intel Xeon Platinum 8259CL).", "Our DFT code, r²SCAN DFPT Γ-point phonons, permittivity and Born charges with their ground state (16 atoms, 36 k-points, 100-point k-mesh for the density and further k-points of its own for the field's response): 7.2 min on 4 vCPUs (Intel Xeon 6975P-C).", "pydefect, finite-size charge corrections, 16 runs: 2 to 3 s each on 4 vCPUs, summing to 37 s.", "Its runs, timed or not, include those on the perfect crystal, and the semilocal search for the defect's structures."]}}